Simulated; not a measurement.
{"formula": "NaOH·4H2O", "space_group": "C2", "property": "band gap", "method": {"name": "HSE06, without phonons or spin–orbit coupling, but for the values that name the coupling", "program": "dft"}, "notes": ["Coordinates of k are in the reciprocal axes of the conventional cell."], "structure": {"cell": {"a": 15.179, "b": 4.043, "c": 9.282, "beta": 116.62}, "sites": [["Na", "4c", 0.0455, 0, 0.3588], ["O", "4c", 0.0217, 0.5013, 0.2115], ["O", "4c", 0.1088, 0.0015, 0.6421], ["O", "4c", 0.1496, 0.5027, 0.0712], ["O", "4c", 0.2084, 0.0054, 0.4018], ["O", "4c", 0.2246, 0.5015, 0.8226], ["H", "4c", 0.0417, 0.5022, 0.886], ["H", "4c", 0.0712, 0.5002, 0.1703], ["H", "4c", 0.1487, 0.194, 0.7029], ["H", "4c", 0.1486, 0.8092, 0.7033], ["H", "4c", 0.1943, 0.3055, 0.1096], ["H", "4c", 0.1946, 0.6995, 0.1097], ["H", "4c", 0.1989, 0.502, 0.9013], ["H", "4c", 0.2331, 0.0064, 0.321], ["H", "4c", 0.2405, 0.1964, 0.4739]], "relaxed_in": "r²SCAN+rVV10", "starting_structure": "a calculated one from the Materials Project"}, "values": {"band_gap_eV": 6.47, "gap_type": "indirect", "valence_top_at": "zone-boundary point k = (0.5, 0.5, −0.5)", "conduction_bottom_at": "Γ", "least_direct_gap_eV": 6.65, "least_direct_gap_at": "Γ", "band_gap_with_spin_orbit_eV": 6.47}, "ground_state": {"method": "r²SCAN+rVV10", "program": "dft", "energy_above_hull_meV_per_atom": 0, "band_gap_eV": 5.16, "magnetic_order": "none"}, "notes_on_the_results": {"notes": ["Spin–orbit coupling doesn't change the gap in r²SCAN on this structure, and so is taken not to change HSE06's."], "on_the_method": {"known_error": "In our tests on 19 crystals other than halides to which it gave over 6 eV, HSE06 missed the measured gap, mostly an edge of absorption, by 0.65 eV on average, and was usually too narrow."}}, "run_times": {"this_property": ["HSE06 single point with band energies (30 atoms, 24 k-points, bands at 3 k-points): 33 s on 16 vCPUs (Intel Xeon).", "r²SCAN single point (30 atoms, 48 k-points): 21 s on 4 vCPUs (Intel Xeon).", "r²SCAN single point (30 atoms, 160 k-points): 11 s on 16 vCPUs (Intel Xeon).", "r²SCAN single point with band energies, 2 runs (30 atoms, 48 k-points): 7 s (bands at 86 k-points) and 11 s (bands at 28 k-points) on 16 vCPUs.", "r²SCAN+SOC single point with band energies (30 atoms, 48 k-points, with a search for the band edges over many further k-points): 44 s on 16 vCPUs (Intel Xeon).", "Together these used 30 vCPU-minutes.", "Of these, the runs added for a study of the band edges with spin–orbit coupling (methods run: r²SCAN, r²SCAN+SOC) used 21 vCPU-minutes.", "A calculation may also rest on runs that weren't added for it."]}}